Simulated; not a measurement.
{"formula": "Na2InSbSe4", "space_group": "P2/m", "property": "band gap", "method": {"name": "HSE06, without phonons or spin–orbit coupling, but for the values that name the coupling", "program": "dft", "known_error": "In our tests on 27 semiconductors to which it gave under 1 eV, HSE06 missed the measured gap by 0.2 eV on average."}, "notes": ["HSE06's band edges were sought on its k-mesh, at points where the ground state's bands lie at or near their edges, and where its own levels pointed to a narrower gap. So a place that symmetry doesn't fix is usually taken from those bands, and is only rough.", "The change that spin–orbit coupling makes to the gap is from HSE06 made self-consistent with it.", "Coordinates of k are in the reciprocal axes of the conventional cell."], "structure": {"cell": {"a": 6.997, "b": 4.037, "c": 7.332, "beta": 108.55}, "sites": [["Na", "1a", 0, 0, 0], ["Na", "1e", 0.5, 0.5, 0], ["In", "1f", 0, 0.5, 0.5], ["Sb", "1g", 0.5, 0, 0.5], ["Se", "2m", 0.2328, 0, 0.7263], ["Se", "2n", 0.247, 0.5, 0.2666]], "relaxed_in": "r²SCAN+rVV10", "starting_structure": "a calculated one from the Alexandria database"}, "values": {"band_gap_eV": 0.9, "gap_type": "indirect", "valence_top_at": "near k = (0.5, 0.15, 0)", "conduction_bottom_at": "Γ", "least_direct_gap_eV": 1.72, "least_direct_gap_at": "zone-boundary point k = (0.5, 0, 0)", "band_gap_with_spin_orbit_eV": 0.9, "least_direct_gap_with_spin_orbit_eV": 1.67}, "ground_state": {"method": "r²SCAN+rVV10", "program": "dft", "energy_above_hull_meV_per_atom": 21, "band_gap_eV": 0.61, "band_gap_with_spin_orbit_eV": 0.6, "magnetic_order": "none"}, "run_times": {"this_property": ["HSE06 single point with band energies, 2 runs (8 atoms): 14 s (16 k-points, bands at 1 k-point) and 34 s (80 k-points, bands at 5 k-points) on 16 vCPUs (Intel Xeon).", "HSE06+SOC single point with band energies (8 atoms, 16 k-points, bands at 1 k-point): 1.7 min on 16 vCPUs (Intel Xeon).", "Together these used 39 vCPU-minutes."]}}